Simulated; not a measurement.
{"formula": "Ru4Al3B2", "space_group": "P4/mmm", "property": "Mössbauer parameters", "of": {"nucleus": "99Ru"}, "method": {"name": "r²SCAN", "program": "dft", "known_error": "In our tests its isomer shifts missed 11 measured ones by 0.06 mm/s on average, of a range of 1.9."}, "notes": ["The parameters are for atoms at rest. Velocities are for the γ ray of 89.4 keV. The coupling is eQVzz, for the excited level's tabulated quadrupole moment Q of +231 mb (Stone, IAEA, INDC(NDS)-0833, 2021). A site's number counts its element's sites in the structure's order.", "The isomer shift is against Ru metal, from the density at the nucleus by a straight line that is fitted to the measured shifts of 11 sites. Four of those are complex ions, which we calculated in salts of our own choice. We haven't compared this nucleus's calculated couplings with measured ones."], "caution": "Some of these results are doubtful; see the notes after them.", "values": {"sites": {"Ru1": {"isomer_shift_mm_per_s": -0.31, "quadrupole_coupling_mm_per_s": -0.09}, "Ru2": {"isomer_shift_mm_per_s": -0.43, "quadrupole_coupling_mm_per_s": 0.35, "Vzz_1e21_V_per_m2": 4.5, "asymmetry": 0.35, "Vzz_axis": "at right angles to c"}}, "mean_isomer_shift_mm_per_s": -0.37}, "structure": {"cell": {"a": 8.483, "c": 2.926}, "sites": [["Ru", "4j", 0.3239, 0.3239, 0], ["Ru", "4l", 0.2551, 0, 0], ["Al", "1b", 0, 0, 0.5], ["Al", "1d", 0.5, 0.5, 0.5], ["Al", "4o", 0.1536, 0.5, 0.5], ["B", "4k", 0.1941, 0.1941, 0.5]], "relaxed_in": "r²SCAN", "starting_structure": "a calculated one from the Materials Project"}, "ground_state": {"method": "r²SCAN", "program": "dft", "energy_above_hull_meV_per_atom": 0, "magnetic_order": "none"}, "notes_on_the_results": {"notes": ["At Ru1, a coarser mesh of k-points changes the quadrupole coupling by 0.03 mm/s.", "So its gradient, in 10²¹ V/m², isn't given as a value: Vzz = −1.14 along c and η = 0.62.", "By Löwdin's projections, Ru1's d orbitals hold 7.54 electrons, and dxy + dx²−y² − (dxz + dyz)/2 − dz² is +0.03, with z along the axis of Vzz; Ru2's d orbitals hold 7.37 electrons, and dxy + dx²−y² − (dxz + dyz)/2 − dz² is −0.29, with z along the axis of Vzz. These counts move charge from anions to cations, so they compare only between sites with like neighbours, and to about 0.03 electron. A positive imbalance makes Vzz more positive, but uneven p orbitals, which aren't counted, often outweigh it."]}, "run_times": {"this_property": ["r²SCAN single point with electric field gradients (18 atoms, 936 k-points): 12 s on 16 vCPUs (AMD EPYC).", "r²SCAN single point with electric field gradients (18 atoms, 396 k-points): 18 s on 4 vCPUs (AMD EPYC).", "r²SCAN single point (18 atoms, 384 k-points): 24 s on 4 vCPUs (AMD EPYC).", "Together these used 6.0 vCPU-minutes."]}}